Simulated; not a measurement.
{"material": "amorphous Hf₆₅Ta₂₃La₁₂ oxide", "family": "amorphous high-κ oxides", "design": {"base": "Hf", "second": "La", "second_percent": 12, "third": "Ta", "third_percent": 23, "fourth": null, "fourth_percent": 0, "nitrogen": 0}, "nominal_atomic_percent": {"Hf": 21.28, "La": 3.93, "O": 67.27, "Ta": 7.53}, "method": "One cell of this glass, which learned potentials quenched from the melt and DFT then relaxed. One cell's values scatter about the glass's. Springs kept the hot anions from pairing. So fast a quench leaves more disorder than a real glass has, and the composition may really crystallise or unmix. VASP then calculated the cells in r²SCAN+rVV10 at one k-point, without spin. A cell counts as relaxed if no force is over 0.15 eV/Å. A learned potential proposes how the ions follow a strain or a field, and directions in which it slides are pinned. That can leave one cell's modulus a fifth too high. The moduli are Voigt's averages, an upper bound. Neighbours are counted within 1.32 times the cation's usual distance to its three nearest anions, and their means are over the cations. The mean bond length averages each kind of bond's median. The formation energy is from the elements' crystals and molecules, whose runs had their own cutoff and k-meshes, with no correction. The electrons' responses are plain r²SCAN's. The spectrum is of independent electrons on a finer mesh, with the empty bands raised by HSE06's shift. Tauc's line is fitted where α is 30,000 to 200,000 per cm, and no gap is given where it ends well below the cells' lowest transitions. The index is at 633 nm, from ε∞ in a finite field, with that spectrum's dispersion.", "check_against_measurements": {"summary": "Against measurements on dense films and bulk glasses of oxides and oxynitrides, this method's mean error, and its root-mean-square error in a change, were: density 1% low and 5% (45 cases); Young's modulus 18% low and 21% (29 cases); index 1% high and 3% (34 cases); dielectric constant κ 3% low and 37% (76 cases); Tauc gap 13% low and 23% (31 cases, and 1 with no value). Over amorphous materials of all sorts, they were 1% high and 2% for 50 bond lengths, and 1% high and 13% for 53 coordination numbers. No formation energy or thermal conductivity was compared.", "properties": {"density": {"bar": "met", "least_change_taken_as_resolved": "12%"}, "Young's modulus": {"bar": "missed, with an error in a change of 21% (23% among films), against a bar of 11% and 64% for predicting no change", "least_change_taken_as_resolved": "26%"}, "refractive index": {"bar": "missed, with an error in a change of 4.1% among films, against a bar of 3.5% and 19% for predicting no change", "least_change_taken_as_resolved": "7%"}, "dielectric constant κ": {"bar": "missed, with an error in a change of 37% (45% among films), against a bar of 15% and 90% for predicting no change", "least_change_taken_as_resolved": "57%"}, "Tauc gap": {"bar": "missed, with an error in a change of 23%, against a bar of 9% and 39% for predicting no change", "least_change_taken_as_resolved": "26%"}, "mean bond length": {"bar": "missed, with an error in a change of 2.7% among films, against a bar of 2% and 22% for predicting no change", "least_change_taken_as_resolved": "4%"}, "mean coordination number": {"bar": "missed, with an error in a change of 13% (15% among films), against a bar of 10% and 69% for predicting no change", "least_change_taken_as_resolved": "17%"}}}, "atoms_in_the_cell": {"Hf": 22, "La": 4, "O": 70, "Ta": 8}, "density_g_per_cm3": 8.835, "youngs_modulus_gpa": 133.612, "mean_coordination": 6.588, "mean_bond_length_angstrom": 2.15, "formation_energy_ev_per_atom": -3.579, "static_dielectric_constant": 21.023, "refractive_index": 2.119, "tauc_gap_ev": 4.815, "bulk_modulus_gpa": 125.223, "shear_modulus_gpa": 50.528, "electronic_dielectric_constant": 4.344, "hse06_gap_between_levels_at_gamma_ev": 4.612, "failures": [], "structure_from_the_learned_potential": {"cubic_cell_side_angstrom": 11.016, "positions_angstrom": {"Hf": [[5.3, 1.739, 1.258], [1.265, 6.076, 5.648], [2.187, 9.355, 9.252], [10.52, 9.434, 2.709], [2.201, 0.658, 0.47], [4.375, 7.458, 7.663], [5.765, 1.375, 5.084], [1.068, 6.251, 2.248], [9.657, 4.222, 3.518], [9.812, 7.977, 10.758], [8.259, 4.06, 6.455], [4.128, 3.803, 6.302], [5.59, 4.786, 9.721], [6.519, 4.098, 3.697], [7.794, 2.201, 9.893], [0.926, 9.156, 5.745], [3.306, 9.665, 3.364], [10.167, 1.482, 1.256], [4.525, 1.656, 8.975], [10.4, 0.069, 8.82], [0.849, 3.303, 7.42], [4.406, 6.35, 4.221]], "La": [[7.277, 9.821, 8.331], [7.394, 7.271, 2.36], [2.081, 2.609, 3.449], [9.529, 1.042, 5.369]], "O": [[9.495, 3.094, 0.037], [4.961, 10.696, 4.371], [8.109, 2.993, 8.08], [2.904, 2.248, 10.165], [4.987, 3.68, 8.226], [8.47, 5.988, 6.932], [3.564, 2.683, 1.503], [10.566, 10.157, 4.648], [3.181, 11.012, 8.233], [2.308, 7.703, 6.217], [0.806, 9.912, 7.588], [4.009, 4.834, 10.871], [2.842, 2.592, 7.571], [6.484, 0.829, 9.101], [5.709, 5.767, 2.78], [10.68, 7.49, 5.876], [4.33, 8.54, 1.811], [8.253, 6.729, 0.295], [7.389, 1.367, 0.967], [5.71, 2.715, 10.519], [5.46, 8.968, 6.835], [4.901, 1.231, 6.938], [6.232, 3.476, 5.773], [0.127, 5.517, 4.042], [9.073, 0.221, 2.598], [8.22, 2.912, 4.491], [4.384, 5.919, 6.29], [8.047, 8.805, 6.169], [4.517, 8.357, 4.443], [2.674, 7.148, 8.757], [4.323, 0.43, 10.823], [0.675, 5.501, 7.557], [5.655, 6.509, 8.757], [10.231, 5.914, 10.08], [10.557, 2.484, 3.088], [7.156, 0.047, 5.487], [6.679, 9.398, 0.059], [9.258, 0.709, 10.425], [7.098, 9.501, 3.19], [5.896, 2.261, 3.166], [8.027, 4.413, 2.095], [2.497, 6.39, 3.78], [3.671, 1.986, 5.081], [1.926, 4.416, 2.06], [1.129, 1.578, 5.986], [0.604, 8.041, 9.724], [8.192, 5.384, 4.512], [1.43, 8.844, 3.496], [10.195, 3.609, 6.041], [10.893, 1.953, 8.375], [2.128, 4.243, 5.768], [1.434, 4.181, 9.478], [7.497, 4.406, 10.255], [2.585, 10.371, 5.324], [2.687, 9.58, 0.182], [4.409, 8.915, 9.446], [2.862, 0.359, 2.437], [1.083, 10.926, 9.958], [9.008, 0.141, 7.424], [5.56, 10.817, 1.766], [0.361, 10.891, 1.509], [1.007, 2.287, 0.848], [9.29, 9.236, 9.352], [8.932, 9.157, 1.232], [0.063, 7.846, 1.42], [4.468, 4.291, 4.291], [10.362, 5.168, 1.738], [6.724, 7.37, 4.739], [9.296, 7.806, 3.659], [1.691, 5.922, 0.215]], "Ta": [[8.733, 7.222, 5.469], [2.425, 3.867, 0.223], [9.029, 4.907, 0.333], [7.523, 10.523, 1.59], [2.821, 0.84, 6.511], [6.249, 9.27, 5.043], [4.718, 9.541, 0.265], [1.108, 6.141, 9.385]]}}, "structure_relaxed_by_dft": {"cubic_cell_side_angstrom": 10.983, "positions_angstrom": {"Hf": [[5.259, 1.715, 1.254], [1.308, 6.066, 5.616], [2.182, 9.318, 9.224], [10.491, 9.397, 2.697], [2.181, 0.657, 0.48], [4.348, 7.448, 7.62], [5.764, 1.384, 5.08], [1.08, 6.26, 2.245], [9.647, 4.215, 3.516], [9.786, 7.945, 10.705], [8.219, 4.062, 6.443], [4.119, 3.815, 6.277], [5.573, 4.772, 9.689], [6.511, 4.076, 3.662], [7.756, 2.195, 9.881], [0.918, 9.131, 5.741], [3.302, 9.632, 3.369], [10.138, 1.479, 1.264], [4.49, 1.655, 8.955], [10.361, 0.055, 8.811], [0.849, 3.293, 7.4], [4.444, 6.348, 4.179]], "La": [[7.235, 9.794, 8.299], [7.35, 7.27, 2.302], [2.073, 2.608, 3.448], [9.514, 1.051, 5.361]], "O": [[9.47, 3.074, 0.044], [4.945, 10.68, 4.35], [8.047, 2.993, 8.062], [2.876, 2.237, 10.136], [4.958, 3.667, 8.199], [8.455, 5.985, 6.937], [3.548, 2.687, 1.499], [10.541, 10.129, 4.632], [3.153, 0.001, 8.225], [2.324, 7.708, 6.249], [0.796, 9.89, 7.575], [4.002, 4.836, 10.843], [2.838, 2.585, 7.545], [6.454, 0.821, 9.097], [5.707, 5.739, 2.72], [10.661, 7.454, 5.833], [4.321, 8.47, 1.831], [8.216, 6.709, 0.263], [7.347, 1.37, 0.962], [5.669, 2.708, 10.492], [5.452, 8.949, 6.816], [4.887, 1.197, 6.927], [6.205, 3.463, 5.753], [0.146, 5.505, 4.034], [9.046, 0.217, 2.592], [8.184, 2.904, 4.477], [4.355, 5.904, 6.256], [8.012, 8.778, 6.111], [4.475, 8.35, 4.475], [2.691, 7.094, 8.763], [4.294, 0.417, 10.795], [0.697, 5.483, 7.516], [5.639, 6.476, 8.694], [10.201, 5.883, 10.04], [10.536, 2.476, 3.103], [7.143, 0.049, 5.476], [6.659, 9.327, 0.072], [9.228, 0.694, 10.428], [7.083, 9.475, 3.177], [5.878, 2.243, 3.148], [8.013, 4.402, 2.096], [2.518, 6.392, 3.776], [3.68, 1.994, 5.074], [1.922, 4.421, 2.075], [1.12, 1.581, 5.963], [0.596, 8.01, 9.656], [8.177, 5.365, 4.52], [1.423, 8.787, 3.477], [10.151, 3.604, 6.025], [10.853, 1.943, 8.352], [2.119, 4.211, 5.732], [1.424, 4.159, 9.451], [7.464, 4.367, 10.256], [2.56, 10.344, 5.289], [2.675, 9.529, 0.194], [4.396, 8.892, 9.404], [2.876, 0.365, 2.436], [1.068, 10.869, 9.95], [8.964, 0.154, 7.418], [5.531, 10.754, 1.754], [0.377, 10.868, 1.526], [1.0, 2.299, 0.854], [9.254, 9.213, 9.314], [8.928, 9.144, 1.202], [0.072, 7.833, 1.387], [4.472, 4.297, 4.266], [10.335, 5.175, 1.741], [6.673, 7.324, 4.702], [9.267, 7.774, 3.617], [1.676, 5.898, 0.219]], "Ta": [[8.707, 7.18, 5.436], [2.411, 3.871, 0.234], [9.014, 4.894, 0.331], [7.506, 10.488, 1.565], [2.824, 0.84, 6.488], [6.227, 9.252, 5.019], [4.688, 9.491, 0.277], [1.108, 6.118, 9.34]]}}, "run_times": ["melt and quench on the learned potential PET-MAD-S 1.6 (with VASP's single points, to correct its pressure), 6 runs (98 to 104 atoms): 7,939 to 8,351 s each on 4 vCPUs (AMD EPYC).", "r²SCAN+rVV10 relaxation in VASP, 6 runs (98 to 104 atoms): 588 to 3,905 s each on 16 vCPUs (AMD EPYC).", "r²SCAN response to a field in VASP, 4 runs (101 to 104 atoms): 2,505 to 4,521 s each on 16 vCPUs (AMD EPYC).", "r²SCAN+rVV10 force constants in VASP, 4 runs (101 to 104 atoms): 1,233 to 3,541 s each on 16 vCPUs (AMD EPYC).", "r²SCAN+rVV10 elastic constants in VASP, 6 runs (98 to 104 atoms): 1,085 to 4,345 s each on 16 vCPUs (AMD EPYC, Intel Xeon).", "HSE06 levels in VASP, 4 runs (101 to 104 atoms): 468 to 627 s each on 16 vCPUs (AMD EPYC).", "r²SCAN optical spectrum in VASP, 4 runs (101 to 104 atoms): 1,220 to 2,532 s each on 16 vCPUs (AMD EPYC)."]}